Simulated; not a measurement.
{"formula": "Ba2LaYS4", "space_group": "P2/m", "property": "Bader charges", "method": {"name": "r²SCAN+rVV10, with Bader's analysis of the density", "program": "our DFT code", "known_error": "In our tests on over 100 crystals, our DFT code's and VASP's mean charges of an element differed by 0.01 e in the median, and by about 0.3 e at most, in perchlorates, where our DFT code's match a calculation with all the electrons."}, "notes": ["A Bader charge is not an oxidation state: in a salt it's usually smaller, and in an alloy it also counts how the atoms share the space.", "Our own script averages the atoms' charges, and gives any maximum of the density on a bond between two like atoms of a non-metal or metalloid to those atoms.", "Electrons between the atoms, as in an electride, count as an atom's unless the density has a maximum there."], "values": {"mean_charges_e": {"Ba": 1.26, "La": 1.7, "Y": 1.9, "S": -1.53}, "mean_basin_volumes_Å3": {"Ba": 27.3, "La": 22.3, "Y": 15.9, "S": 30.8}}, "structure": {"cell": {"a": 7.261, "b": 4.179, "c": 7.508, "beta": 108.65}, "sites": [["Ba", "1a", 0, 0, 0], ["Ba", "1e", 0.5, 0.5, 0], ["La", "1f", 0, 0.5, 0.5], ["Y", "1g", 0.5, 0, 0.5], ["S", "2m", 0.2512, 0, 0.7204], ["S", "2n", 0.2718, 0.5, 0.285]], "relaxed_in": "r²SCAN+rVV10", "starting_structure": "a calculated one from the Alexandria database"}, "ground_state": {"method": "r²SCAN+rVV10", "program": "our DFT code", "energy_above_hull_meV_per_atom": 29, "magnetic_order": "none"}, "run_times": {"this_property": ["Our DFT code, r²SCAN+rVV10 single point with Bader charges (8 atoms, 384 k-points): 18 s on 16 vCPUs (AMD EPYC)."]}}